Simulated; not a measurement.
{"formula": "Sr2TiIrO6", "space_group": "Fm-3m", "property": "orbital make-up of the electronic states", "method": {"name": "r²SCAN, with Löwdin's projections of the states", "program": "our DFT code", "known_error": "In our tests on 61 crystals, our DFT code and VASP agreed within 0.05 eV on a centre and 1 point on a share nine times in ten, but another choice of orbitals often changes a share by 10 to 60% of itself, and typically moves a centre by 0.1 eV, or by 0.3 for an early metal's d and 0.7 for a metal's p."}, "notes": ["Our DFT code projects the states on free atoms' orbitals, made orthogonal by Löwdin's method, and our own script averages over energy, so counts and shares are approximate.", "A shell's centre is the mean energy of the middle 80% of its filled states, over all its element's atoms, and its marks are the means around their 10% and 90% points. Its count includes its share of the bonds, so a formally empty shell has one too.", "What a shell has below the lowest energy that is counted, as in the 2s bands of N, O and F, is left out, so its count can be short.", "Energies are from the Fermi level, and states are counted down to −12 eV. A shell may have gaps between its marks, so its centre is a mean and needn't be a level. Weight in a distant band can pull a mark far out, and the centre too.", "Densities of states are of both spins, and are converged to about 5%, except beside narrow peaks and in dips. Those at the Fermi level are averaged over about 0.1 eV, so beside a steep edge they take in its tail.", "The rest of the states lies in shells that aren't named, such as most elements' outer s, or in no orbital, as between the atoms. Most metals' empty p shells aren't projected on, so their neighbours' counts and shares take in part of that weight.", "The empty d shell of Sr is projected on for the shares, and not for the counts.", "The d shell of Sr is wide enough to take in part of the neighbours' states, so its weight at the Fermi level can be too high.", "These states are calculated without spin–orbit coupling, which would split Ir 5d.", "The remaining notes are on the crystal's structure and ground state.", "Without a U, r²SCAN can turn an insulating oxide or halide with moments into a metal.", "r²SCAN can give a metal moments that are too large, or that the real one lacks, and can choose the wrong order."], "caution": "The crystal's structure or ground state is in some doubt; see the notes after the results.", "values": {"filled_shells": {"Ti 3d": {"electrons_per_atom": 2.1, "centre_eV": -4.82, "lower_mark_eV": -7.1, "upper_mark_eV": -1.6}, "Ir 5d": {"electrons_per_atom": 6.6, "centre_eV": -4.0, "lower_mark_eV": -7.1, "upper_mark_eV": -0.3}, "O 2p": {"electrons_per_atom": 5.1, "centre_eV": -4.18, "lower_mark_eV": -6.8, "upper_mark_eV": -1.9}}, "states_at_the_fermi_level_per_eV_per_atom": 0.27, "mean_states_per_eV_per_atom_in_ranges_from_the_fermi_level": {"−1.5 to 0 eV": 0.32, "−0.3 to 0 eV": 0.43, "0 to 0.3 eV": 0.22, "0 to 1.5 eV": 0.067}, "shares_at_the_fermi_level_percent": {"Ir 5d": 54, "O 2p": 40, "Sr 4d": 3, "Ti 3d": 2, "the rest": 2}, "states_at_the_fermi_level_per_eV_per_atom_of_its_element": {"Sr 4d": 0.035, "Ti 3d": 0.046, "Ir 5d": 1.49, "O 2p": 0.18}}, "structure": {"cell": {"a": 7.847}, "sites": [["Sr", "8c", 0.25, 0.25, 0.25], ["Ti", "4a", 0, 0, 0], ["Ir", "4b", 0.5, 0.5, 0.5], ["O", "24e", 0.2475, 0, 0]], "relaxed_in": "r²SCAN", "starting_structure": "a calculated one from the Alexandria database"}, "ground_state": {"method": "r²SCAN", "program": "our DFT code", "energy_above_hull_meV_per_atom": 0, "magnetic_order": "ferromagnetic"}, "notes_on_the_results": {"notes": ["Within 1.5 eV of the Fermi level the density of states, per eV and atom and averaged over about 0.1 eV, is highest (0.46) at −0.30 eV. It stays above half of that from −1.08 to +0.13 eV. Within 1.5 eV of the Fermi level it is lowest (0.000) at +1.15 eV.", "The remaining notes are on the crystal's structure and ground state.", "The Ir ions lie on a symmetry axis and, by a rough count from the net moment, may have their d level partly filled. Uniform strains that split it led to no clearly lower state, but no run started from a Jahn–Teller distortion that alternates from ion to ion. So r²SCAN could have missed a gap that needs such a distortion, or an order of the orbitals or charges.", "The moments vanish in a run with spin–orbit coupling, so the magnetic order that is given may exist only without it."]}, "run_times": {"this_property": ["Our DFT code, r²SCAN single point with density of states, 2 runs (10 atoms, 8×8×8 k-mesh, 15×15×15 k-mesh for the density of states, spin-polarised): 9 to 11 s each on 16 vCPUs (AMD EPYC).", "Of these, the runs added for the analysis of the shells (methods run: r²SCAN) used 2.4 vCPU-minutes.", "Of these, the runs added for the analysis of the Fermi level (methods run: r²SCAN) used 2.9 vCPU-minutes.", "A calculation may also rest on runs that weren't added for it."]}}